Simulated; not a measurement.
{"series": "Mo(CH3NCH2)*, on the clean faces of conductors", "what_changes": "the face", "about": "These values are gathered from the members' own records, and the series may have further members that aren't given here. A pair of members is compared in the methods that have both. The methods disagree on it if two put it in opposite orders, each by more than any stated margin, and it's otherwise too close to tell if one is within that margin. Signs are counted likewise. A percentage is null where the mean size is within the margin. Agreement between methods doesn't show that they're right.", "quantities": [{"quantity": "the energy of Mo(solid) + 2 CH4(g) + NH3(g) → Mo(CH3NCH2)* + 3 H2(g), in eV", "methods_and_checks": ["Plane-wave PAW DFT. rev-vdW-DF2 made the structures and vibrations, from starts that learned potentials proposed, and r²SCAN+rVV10, optB88-vdW and RPBE are single points on those structures. optB88-vdW is close kin to rev-vdW-DF2, so their agreement shows little, and RPBE has no dispersion, so it binds large fragments too weakly. A star marks what is adsorbed. Each fragment is alone in its cell on a clean face, where a film that grows is crowded and rough. Energies are electronic, with no zero-point energy unless they say so. Against 9 binding energies of H, O and small molecules on Ru, Rh and Ir, derived from measurements, the mean absolute error was 0.33 eV (29% of the mean size) in rev-vdW-DF2, 0.49 (43%) in r²SCAN+rVV10, 0.33 (29%) in optB88-vdW and 0.29 (25%) in RPBE. In rev-vdW-DF2, all of them were too strong. RPBE's error is mostly that of NH₃ and two alkanes, which it binds too weakly or not at all. In rev-vdW-DF2, 7 differences between them of over 0.2 eV (0.61 on average) were 25% off, and 100% had the right sign. So rev-vdW-DF2 missed our pass mark (0.2 eV and 25%, with differences under 50% off and 85% right in sign). Trends between faces are barely tested. No measured case had a halogen, a precursor or a large ligand, or was on Mo or a compound. In all 26 whole reactions that were checked against tabulated enthalpies (of metal halides, carbonyls and RuO₄), all four methods put the way from the gaseous precursor to the film too far uphill, by a mean 1.6 to 1.9 eV a molecule (47% to 57% of the mean size). Their spread doesn't show this error, and how it's shared among the steps is unknown."], "members": [{"member": "Mo(110)", "rev-vdW-DF2": 1.72, "r²SCAN+rVV10": 1.94, "optB88-vdW": 1.67, "RPBE": 2.92}, {"member": "Mo(111)", "rev-vdW-DF2": 1.05, "r²SCAN+rVV10": 1.19, "optB88-vdW": 1.02, "RPBE": 2.17}, {"member": "Mo(321)", "rev-vdW-DF2": 0.94, "r²SCAN+rVV10": 1.07, "optB88-vdW": 0.91, "RPBE": 1.98}, {"member": "Mo₃Si(110)", "rev-vdW-DF2": 2.17, "r²SCAN+rVV10": 2.5, "optB88-vdW": 2.12, "RPBE": 3.15}, {"member": "Mo₅Si₃(110)", "rev-vdW-DF2": 2.41, "r²SCAN+rVV10": 2.66, "optB88-vdW": 2.36, "RPBE": 3.51}, {"member": "hexagonal MoSi₂(10-11)", "rev-vdW-DF2": 2.04, "r²SCAN+rVV10": 2.07, "optB88-vdW": 1.99, "RPBE": 2.84}, {"member": "tetragonal MoSi₂(110)", "rev-vdW-DF2": 2.87, "r²SCAN+rVV10": 3.22, "optB88-vdW": 2.79, "RPBE": 3.93}, {"member": "tetragonal MoSi₂(112)", "rev-vdW-DF2": 1.34, "r²SCAN+rVV10": 1.45, "optB88-vdW": 1.33, "RPBE": 2.16}, {"member": "β-Mo₂N(001)", "rev-vdW-DF2": 2.67, "r²SCAN+rVV10": 2.85, "optB88-vdW": 2.58, "RPBE": 4.03}], "agreement": {"margin": 0.05, "all methods but RPBE": {"on_each_member's_sign": {"agree": 9, "disagree": 0}, "on_each_pair's_order": {"agree": 36, "disagree": 0}}, "all methods": {"on_each_member's_sign": {"agree": 9, "disagree": 0}, "on_each_pair's_order": {"agree": 33, "disagree": 2, "too_close_to_tell": 1}}, "r²SCAN+rVV10 against rev-vdW-DF2": {"on_each_member's_sign": {"agree": 9, "disagree": 0}, "on_each_pair's_order": {"agree": 36, "disagree": 0}, "mean_difference": 0.193, "mean_absolute_difference_as_percent_of_the_mean_size": 10.1, "mean_absolute_difference_in_changes_between_members_as_percent_of_their_mean_size": 14.9}, "optB88-vdW against rev-vdW-DF2": {"on_each_member's_sign": {"agree": 9, "disagree": 0}, "on_each_pair's_order": {"agree": 36, "disagree": 0}, "mean_difference": -0.0489, "mean_absolute_difference_as_percent_of_the_mean_size": 2.6, "mean_absolute_difference_in_changes_between_members_as_percent_of_their_mean_size": 3.4}, "RPBE against rev-vdW-DF2": {"on_each_member's_sign": {"agree": 9, "disagree": 0}, "on_each_pair's_order": {"agree": 33, "disagree": 2, "too_close_to_tell": 1}, "mean_difference": 1.05, "mean_absolute_difference_as_percent_of_the_mean_size": 55.1, "mean_absolute_difference_in_changes_between_members_as_percent_of_their_mean_size": 24.5}}}]}